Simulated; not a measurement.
{"formula": "Sr2Ag6ZnGa", "space_group": "C2/m", "property": "relaxed structure and formation energy", "method": {"name": "r²SCAN", "program": "dft", "known_error": "On alloys and other crystals with few anions or none in our tests, it missed measured formation enthalpies by 0.05 eV per atom and volumes by 1.5% on average. Its competing phases and elements may have used any of our builds. Put on one zero, their energies agreed within 0.13 meV per atom in nine of ten, but about one magnetic run in fifty ended in another state."}, "notes": ["A learned potential took the relaxation's first steps, and DFT finished it. No distortion of lower symmetry was looked for, except any that an order of spins or orbitals brings, so the crystal may be unstable against one.", "The hull is built from a list of measured and predicted phases of these elements, in the same method. Most of those were relaxed by a learned potential and then loosely by DFT, which in a few left the potential's cell as it was.", "In our tests the cohesive energies of 22 transition metals missed by 0.4 eV per atom on average, and a compound carries its elements' errors in proportion.", "The states at the Fermi level are averaged over about 0.1 eV.", "A label such as Ag1 counts that element's sites, in the structure's order.", "The formation energy is relative to fcc Sr (ferromagnetic in r²SCAN, unlike the real metal; the moments lower that metal by about 8 meV per Sr atom), fcc Ag, hcp Zn and α-Ga.", "Our list of phases has no other structure of this formula, so none was compared."], "structure": {"cell": {"a": 12.908, "b": 5.684, "c": 8.728, "beta": 132.46}, "sites": [["Sr", "4i", 0.2481, 0, 0.7013], ["Ag", "4i", 0.2486, 0, 0.1044], ["Ag", "8j", 0.0147, 0.2491, 0.7647], ["Zn", "2a", 0, 0, 0], ["Ga", "2d", 0, 0.5, 0.5]], "relaxed_in": "r²SCAN", "before_relaxation": {"source": "a calculated one from the Alexandria database", "space_group": "C2/m", "cell": {"a": 13, "b": 5.785, "c": 8.802, "beta": 132.59}, "sites": [["Sr", "4i", 0.2485, 0, 0.7052], ["Ag", "4i", 0.2487, 0, 0.1017], ["Ag", "8j", 0.0108, 0.2493, 0.7602], ["Zn", "2a", 0, 0, 0], ["Ga", "2d", 0, 0.5, 0.5]]}}, "values": {"formation_energy_eV_per_atom": -0.161, "energy_above_hull_meV_per_atom": 101, "cohesive_energy_eV_per_atom": 2.67, "band_gap_eV": 0.0, "states_at_fermi_level_per_eV_per_atom": 0.41, "unenhanced_sommerfeld_coefficient_mJ_per_K2_per_mol_of_atoms": 0.97, "density_g_per_cm3": 6.73, "volume_Å3_per_atom": 23.62, "magnetic_order": "none", "dimensions_of_bonding": 3, "is_polar": false, "nearest_neighbours_Å": {"Ag–Ga": 2.61, "Ag–Zn": 2.61, "Sr–Ag": 3.3}, "neighbours": {"Sr": "11 Ag at 3.30 to 3.72 Å, 2 Ga at 3.72 Å and 2 Zn at 3.74 Å", "Ag1": "1 Zn at 2.68 Å, 1 Ga at 2.71 Å, 6 Ag (2 at 2.80, 2 at 2.82 and 2 at 3.39 Å) and 3 Sr (2 at 3.30 and 1 at 3.51 Å)", "Ag2": "1 Zn at 2.61 Å, 1 Ga at 2.61 Å, 4 Ag at 2.80 to 2.85 Å and 4 Sr at 3.38 to 3.72 Å", "Zn": "6 Ag (4 at 2.61 and 2 at 2.68 Å) and 4 Sr at 3.74 Å", "Ga": "6 Ag (4 at 2.61 and 2 at 2.71 Å) and 4 Sr at 3.72 Å"}, "lowest_mixture_of_other_formulas": [{"formula": "SrAg5", "space_group": "P6/mmm", "share_of_atoms": 0.467, "formation_energy_eV_per_atom": -0.181, "structure_is_from": "the Materials Project"}, {"formula": "Sr2Ag6Zn3", "space_group": "R-3c", "share_of_atoms": 0.367, "formation_energy_eV_per_atom": -0.226, "structure_is_by_analogy": true}, {"formula": "SrGa2", "space_group": "P6/mmm", "share_of_atoms": 0.15, "formation_energy_eV_per_atom": -0.602, "structure_is_from": "the Materials Project"}, {"formula": "SrAg2", "space_group": "Imma", "share_of_atoms": 0.017, "formation_energy_eV_per_atom": -0.287, "structure_is_from": "the Materials Project"}], "energy_above_that_mixture_meV_per_atom": 101}, "notes_on_the_results": {"notes": ["No lower state came from starting with parallel spins."]}, "run_times": {"relaxation_and_ground_state": ["The learned potential PET-MAD, first guess at the structure, which DFT may not use (10 atoms): 13 s on 4 vCPUs (AMD EPYC).", "r²SCAN single point, 2 runs (10 atoms): 20 s (45 k-points, spin-polarised) and 30 s (144 k-points, light settings) on 4 vCPUs (Intel Xeon).", "r²SCAN single point, 3 runs (10 atoms): from 15 s (144 k-points, spin-polarised, light settings) to 27 s (360 k-points) on 16 vCPUs (Intel Xeon), summing to 61 s.", "r²SCAN relaxation (10 atoms, 180 k-points, 5 steps): 19 s on 16 vCPUs (Intel Xeon).", "r²SCAN single point with band energies (10 atoms, 180 k-points, bands at 276 k-points): 33 s on 16 vCPUs (Intel Xeon).", "Together these used 34 vCPU-minutes."]}}